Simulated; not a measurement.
{"formula": "K3La(AsO4)2", "space_group": "P2_1", "property": "spin–orbit splittings at the band edges", "method": {"name": "r²SCAN with spin–orbit coupling", "program": "dft", "known_error": "In our tests on 11 semiconductors with no atom heavier than tellurium, r²SCAN's split-off energies were typically 5% under the measured ones (in Carrier and Wei, arXiv:cond-mat/0403409), while its gaps are usually too narrow, and its spin splittings have had only one test against measurement (Sakano et al., arXiv:1205.3005)."}, "notes": ["The bands, and so the gap, were made self-consistent with spin–orbit coupling, with no atom moved.", "Coordinates of k are in the reciprocal axes of the conventional cell.", "The remaining notes are on the crystal's structure and ground state.", "The gap in r²SCAN is typically 20 to 30% too narrow, by our tests."], "structure": {"cell": {"a": 7.618, "b": 5.882, "c": 9.945, "beta": 91.32}, "sites": [["K", "2a", 0.0089, 0, 0.1926], ["K", "2a", 0.1407, 0.5114, 0.4074], ["K", "2a", 0.3058, 0.9882, 0.917], ["La", "2a", 0.4907, 0.4843, 0.7089], ["As", "2a", 0.2559, 0.4874, 0.0842], ["As", "2a", 0.301, 0.0144, 0.574], ["O", "2a", 0.0385, 0.4735, 0.0995], ["O", "2a", 0.2093, 0.9926, 0.4179], ["O", "2a", 0.2218, 0.2439, 0.6559], ["O", "2a", 0.2616, 0.7776, 0.6645], ["O", "2a", 0.318, 0.4833, 0.9217], ["O", "2a", 0.3336, 0.73, 0.1564], ["O", "2a", 0.3505, 0.2624, 0.1647], ["O", "2a", 0.4831, 0.5701, 0.449]], "relaxed_in": "r²SCAN", "starting_structure": "a calculated one from the Materials Project"}, "values": {"r²SCAN_gap_without_the_coupling_eV": 4.9, "r²SCAN_gap_with_the_coupling_eV": 4.9, "valence_top_at": "near k = (0.27, 0, −0.04)", "conduction_bottom_at": "Γ", "valence_spin_splitting_meV": 1, "conduction_spin_splitting_meV": 0, "conduction_spin_splitting_coefficient_α_eV_Å": "under 0.05"}, "ground_state": {"method": "r²SCAN", "program": "dft", "energy_above_hull_meV_per_atom": 0, "magnetic_order": "none"}, "notes_on_the_results": {"notes": ["Without the coupling, neither edge is a threefold level that lies clear of the other bands, so no split-off energy is given.", "Spins at the valence edge: the band's two branches lie within 1 meV of each other. The edge lies 0.192 Å⁻¹ from the zone-boundary point k = (0.5, 0, 0), where time reversal makes them meet, and 2.4 meV higher than the band there. That is more than the splitting, so the edge has been moved by something else, and no Rashba coefficient describes it.", "Spins at the conduction edge: the band's two branches lie within 1 meV of each other. Near Γ they have no splitting that is linear in k, or one with a coefficient under 0.05 eV Å."]}, "run_times": {"this_property": ["r²SCAN+SOC single point with band energies (28 atoms, 24 k-points, with a search for the band edges): 44 min on 16 vCPUs (AMD EPYC)."]}}